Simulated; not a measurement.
{"formula": "BaAg2As2", "space_group": "I4/mmm", "property": "optical response and colour of a metal", "method": {"name": "r²SCAN", "program": "dft", "known_error": "In our tests on 21 metals, its reflectance near 633 nm missed the measured one by 4 percentage points in the median, but by 19 to 28 in copper, TiN and AuAl₂, and in an earlier test by 38 in VN."}, "notes": ["The spectrum is that of independent particles, without local fields or spin–orbit coupling. The free electrons' damping isn't calculated, but taken as 0.1 eV. The transitions between bands are smeared by 0.1 eV, and their lifetimes, which would smooth peaks and dips, are left out.", "r²SCAN puts the filled d bands of Ag too high, so any transitions from them begin too low, in a true metal by some tenths of an eV.", "The lowest plasmon is taken as the first energy at which ε₁ rises through zero with an ε₂ under 2, or under 5 if that zero is sharp. The strongest peak of energy loss can lie far higher. Over 8 eV ε₁ often grazes zero, so the plasmon can be many eV wide, and another zero could have counted. Its energy hasn't been tested against measurement."], "structure": {"cell": {"a": 4.573, "c": 11.256}, "sites": [["Ba", "2a", 0, 0, 0], ["Ag", "4d", 0, 0.5, 0.25], ["As", "4e", 0, 0, 0.3844]], "relaxed_in": "r²SCAN", "starting_structure": "a measured one from the Crystallography Open Database"}, "values": {"unscreened_plasma_energy_of_free_electrons_eV": 2.5, "least_unscreened_plasma_energy_over_polarisations_eV": 2.27, "polarisation_of_plasmon_and_onset": "along c", "lowest_plasmon_eV": 11.85, "interband_onset_eV": null, "reflectance_percent": {"450 nm": 38, "550 nm": 44, "633 nm": 46, "650 nm": 45}, "permittivity_at_633_nm": {"ε1": 5.7, "ε2": 12}, "dip_in_reflectance": {"wavelength_nm": 440, "reflectance_percent": 38}, "interband_ε2": {"0.5 eV": 15, "0.75 eV": 14, "1 eV": 14, "1.25 eV": 15, "1.5 eV": 16, "2 eV": 12, "3 eV": 11, "5 eV": 8.6}, "colour_CIELAB": {"L*": 72, "a*": 0, "b*": 6, "C*": 6}, "sunlight_absorbed_by_an_opaque_piece_percent": 58, "daylight_through_a_10_nm_film_percent": 34, "width_of_hyperbolic_range_eV": 0.0, "absorption_of_a_small_sphere_in_water_um2_per_um3": {"400 to 700 nm": 13, "700 to 1350 nm": 3.9}, "mean_interband_ε2_from_800_to_2500_nm": 15}, "ground_state": {"method": "r²SCAN", "program": "dft", "energy_above_hull_meV_per_atom": 17, "magnetic_order": "none"}, "notes_on_the_results": {"notes": ["A reflectance is a flat surface's at normal incidence, and the colour is that of its mirror reflection in daylight. They and ε are means over polarisations. The film is free-standing, and the sunlight is AM1.5G. The sphere is far smaller than the wavelength, and a value for a range is a mean over photon energy. The dip is the lowest clear local minimum from 390 to 750 nm, and its place is only rough.", "The crystal is so anisotropic that the film is calculated from the whole tensor of ε, and not from its mean. The film's value is the daylight that passes through flat grains which are much wider than the wavelength, averaged over all their orientations, for unpolarised light that falls face on. A single crystal 10 nm thick would pass 33 to 40%, depending on its orientation. A film whose grains are far smaller than its thickness would pass 35%, by Bruggeman's effective medium. We haven't tested either model of the grains against a measured film, and grains of a size between them can give a value outside both.", "The free electrons' plasma energy is 2.50 eV (2.3 across c and 2.9 along c). The plasmon is given for light polarised along c, where the crystal conducts best. That polarisation's ε₁ first rises through zero at 0.42 eV, but with an ε₂ of 43 that is too damped to count as a plasmon. The lowest zero that is sharp, or has little loss, is the plasmon at 11.85 eV.", "Up to 8 eV, the mean ε₂ of the transitions between bands has local peaks of 17 at 1.4 eV and 11 at 3.1 eV. For light polarised along c, the ε₂ of the transitions between bands is already over 1 at 0.3 eV, the lowest energy that is looked at, so no onset is given. A clear window, in which it stays under 1 just above the plasmon, is looked for only where the plasmon lies under 5 eV.", "At 633 nm, by axis, ε is 13 + 8.6i across c and −8.1 + 19i along c. Depending on the polarisation, it reflects 37% across c and 63% along c, a contrast of 25 points by the unrounded values.", "The absorption of a small sphere of it in water has no strong, clear peak between 0.5 and 5 eV, but rises to 53 μm² per μm³ by 5 eV. The sphere's plasmon needs ε₁ near −3.5 and a small ε₂.", "From 1.47 eV to 2.77 eV, ε₁ is negative for one polarisation and positive for another, and that is the widest of several such stretches. But to count as hyperbolic it has to be larger in size than ε₂ in both, and no such range is 0.05 eV wide. Within that stretch it comes nearest at 2.28 eV, where ε is 9.5 + 9.1i across c and −6.5 + 12i along c."]}, "run_times": {"this_property": ["r²SCAN single point with independent-particle optics (5 atoms, 512 k-points, 39 empty bands): 5.9 min on 4 vCPUs (AMD EPYC)."]}}